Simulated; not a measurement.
{"step": "CH3CCH* → CH3CC* + H*", "face": "RuAl(110)", "about": "Part of a network of reactions for the thermal atomic layer deposition of RuAl on itself. The slab was cut from the crystal at rev-vdW-DF2's lattice (a = 2.993 Å), and is 6.3 Å thick, with its lowest 50% of atoms held and Al and Ru outermost. In rev-vdW-DF2 its surface energy is 42% above that of the lowest face that was tried, (100), at chemical potentials midway between those of the film's equilibria with its two neighbouring solids. In rev-vdW-DF2's tests of this slab with Cl, CO and an adatom, a finer k-mesh than the energies' moved an energy of adsorption by up to 0.007 eV (0.4%), a wider cell (where the site was the same) by 0.01 eV (0.6%), and more held layers by 0.05 eV (2.7%), where the percentages are of those energies' mean size. The clean slab has no moment in rev-vdW-DF2, but r²SCAN+rVV10 has a magnetic state that is 1 meV an atom lower, which isn't used.", "method": "Plane-wave PAW DFT in our DFT code. rev-vdW-DF2 made the structures and vibrations, from starts that learned potentials proposed, and r²SCAN+rVV10, optB88-vdW and RPBE are single points on those structures. optB88-vdW is close kin to rev-vdW-DF2, so their agreement shows little, and RPBE has no dispersion, so it binds large fragments too weakly. A star marks what is adsorbed. Each fragment is alone in its cell on a clean face, where a film that grows is crowded and rough. Energies are electronic, with no zero-point energy unless they say so. The slab is Al32Ru32, with its lowest 32 atoms held, in a cell of 1.01 nm² by 22.5 Å, with a dipole correction. Its k-mesh is 2×2 shifted for structures and 3×3 for energies, which are extrapolated from a Gaussian smearing of 0.2 eV. Each energy had a search for lower electronic states. rev-vdW-DF2's also tested for a magnet, and the other methods have spin only where it found one. Wavenumbers are with the slab held still, so by the reduced mass the stretch of a bond to one of its atoms is too low, by up to about half where that atom is much the lighter. Reactants and products are each at their lowest found, and apart, from runs that aren't among those timed here. Free molecules and solids were relaxed in rev-vdW-DF2 too, in cells and meshes of their own, and each method has one cutoff for them and the slab. Atoms count as bonded within 1.22 times the sum of their covalent radii plus 0.1 Å, and hollows of different stacking aren't told apart.", "search": "The learned potential PET-MAD began 18 scans and 40 guesses with the bonds half made, and refined the lowest, which it also tried at 24 other places. Another learned potential climbed from 32 copies of the lowest tops. DFT tried 1 of the lowest paths, and a lower one may exist. Moves between sites and conformers are taken to be faster than the step. One calculator jumped between all these structures, which is the likely cause of any warning on its trajectory's energy.", "known_errors": ["Against 15 barriers of small molecules on Ru, Rh, Ir and NiAl, derived from measurements (three are those of functionals that match molecular beams, one of them RPBE), the mean absolute error was 0.41 eV (46% of the mean size) in rev-vdW-DF2, 0.50 (55%) in r²SCAN+rVV10, 0.35 (39%) in optB88-vdW and 0.16 (18%) in RPBE. On average rev-vdW-DF2 put the 7 from the gas 0.56 eV (77%) too low, the 5 splittings on the surface 0.29 eV (31%) too low and the 3 recombinations 0.28 eV (22%) too high. In rev-vdW-DF2, 29 differences between them of over 0.2 eV (0.87 on average) were 58% off, and 86% had the right sign. So rev-vdW-DF2 missed our pass mark (0.2 eV and 25%, with differences under 50% off and 85% right in sign). RPBE met it. Trends between faces are barely tested. No measured case had a halogen, a precursor or a large ligand, or was on Mo or a silicide.", "A random 162 steps were searched again on PET-MAD alone, about three times as hard and from another seed. In rev-vdW-DF2 its top was over 0.1 eV lower (about 14% of a typical barrier) in 24, and that much higher in 11. Only 10 of the lower ones were converged saddles that lead to the products, and those were at most 0.5 eV lower.", "As a test of the program alone, VASP made r²SCAN+rVV10 single points on the same structures for 1099 steps of smaller fragments without spin. Its barriers differed from our DFT code's by a mean 0.004 eV (0.6% of their mean size), and by at most 0.03."], "outcome": "The top is a saddle that was converged on DFT's forces, with a negative curvature along its mode. DFT relaxations from its two sides gave the structures before and after it. Those could stop at 0.05 eV/Å, so either may be a shelf and no true minimum.", "top_above_the_reactants_eV": {"rev-vdW-DF2": 1.06, "r²SCAN+rVV10": 1.13, "optB88-vdW": 1.1, "RPBE": 0.91, "range": "0.22 eV, 21% of their mean size (0.07 eV without RPBE)"}, "top_above_the_free_molecule_eV": {"rev-vdW-DF2": -1.98, "r²SCAN+rVV10": -2.22, "optB88-vdW": -1.81, "RPBE": -1.2, "range": "1.02 eV, 57% of their mean size (0.41 eV without RPBE)", "signs": "agree"}, "reaction_energy_eV": {"rev-vdW-DF2": 0.25, "r²SCAN+rVV10": 0.18, "optB88-vdW": 0.28, "RPBE": 0.3, "range": "0.12 eV, 48% of their mean size (0.10 eV without RPBE)", "signs": "agree"}, "rates": {"about": "By transition-state theory, at kT/h over the highest in free energy of the top and the two sides, with no tunnelling, diffusion or count of equivalent paths. Where two fragments meet, a constant is per site, and is to be multiplied by both coverages. The adsorbate's atoms vibrate harmonically on a rigid slab, with imaginary modes and those under 50 cm⁻¹ raised to that, which understates the entropy of what is loosely bound.", "°C": [200, 300, 400], "forward": {"rev-vdW-DF2_zero_point_change_to_the_top_eV": -0.17, "rev-vdW-DF2_prefactor_over_the_top_at_300_°C_per_s": "1.5e+14", "log10_rate_constant_per_s": {"rev-vdW-DF2": [4.6, 6.4, 7.6], "r²SCAN+rVV10": [3.8, 5.7, 7.1], "optB88-vdW": [4.2, 6.0, 7.4], "RPBE": [6.2, 7.7, 8.8], "range": [2.4, 2.0, 1.7], "range_without_RPBE": [0.8, 0.7, 0.5]}}, "backward": {"rev-vdW-DF2_zero_point_change_to_the_top_eV": -0.05, "rev-vdW-DF2_prefactor_over_the_top_at_300_°C_per_s": "1.2e+14", "log10_rate_constant_per_s": {"rev-vdW-DF2": [5.9, 7.4, 8.5], "r²SCAN+rVV10": [4.3, 6.1, 7.4], "optB88-vdW": [5.8, 7.3, 8.4], "RPBE": [8.1, 9.2, 10.0], "range": [3.8, 3.1, 2.6], "range_without_RPBE": [1.6, 1.3, 1.1]}}, "from_the_gas": {"about": "Of an ideal gas that is trapped at every collision, and then either leaves or takes this step, on 15 sites a nm².", "collisions_per_site_and_s_at_10_Pa": [13000.0, 12000.0, 11000.0], "log10_chance_per_collision": {"rev-vdW-DF2": [0.0, 0.0, 0.0], "r²SCAN+rVV10": [0.0, 0.0, 0.0], "optB88-vdW": [0.0, 0.0, 0.0], "RPBE": [0.0, 0.0, 0.0], "range": [0.0, 0.0, 0.0], "range_without_RPBE": [0.0, 0.0, 0.0]}}}, "in_rev-vdW-DF2": {"apart": {"CH3CCH*": "C to 1 Al and 2 Ru (×2)", "CH3CC*": "C to 1 Al and 2 Ru (×2)", "H*": "H to 2 Ru"}, "along_the_path": {"before": {"eV_against_the_top_on_the_structures_mesh": -0.38, "parting_C1–H2_Å": 1.11, "bonded": "C to 1 Al and 2 Ru; C to 2 Al and 1 Ru"}, "top": {"eV_against_the_top_on_the_structures_mesh": 0.0, "parting_C1–H2_Å": 1.48, "bonded": "C to 2 Ru; H to 1 Ru; C to 1 Ru"}, "after": {"eV_against_the_top_on_the_structures_mesh": -0.71, "parting_C1–H2_Å": 2.92, "bonded": "C to 2 Ru; H to 2 Ru; C to 1 Ru"}}, "at_the_top": {"bonds_to_the_slab_Å": {"C1–Ru(s)": [1.93, 2.12], "H2–Ru(s)": [1.71], "C3–Ru(s)": [2.07]}, "own_bonds_Å": {"C1–C3": 1.32, "C3–C4": 1.47, "C4–H5": 1.1, "C4–H6": 1.1, "C4–H7": 1.1}, "bader_charge_e": -0.57, "bader_charges_e": {"C1": -0.52, "H2": -0.01, "C3": -0.2, "C4": 0.06, "H5": 0.04, "H6": 0.03, "H7": 0.02}, "work_function_eV": {"clean": 4.91, "with_it": 4.44}, "d_band_centre_of_the_bonded_atoms_when_clean_eV": -0.83, "largest_move_of_a_slab_atom_Å": 0.19, "wavenumbers_cm-1": "798i 15i 80 136 142 313 324 340 358 596 939 972 1019 1343 1405 1421 1631 1735 2917 2972 3009", "structure_Å": "C1 0.00 0.00 1.50; H2 -0.70 -1.25 1.86; C3 0.63 0.98 2.12; C4 0.87 1.58 3.44; H5 0.20 2.46 3.58; H6 1.90 1.96 3.53; H7 0.67 0.87 4.26; Ru(s) -0.69 -1.20 0.16; Ru(s) 1.02 1.23 0.11"}}, "notes": ["No barrier was sought between the gas and its adsorbed state."], "run_times": ["a search for a fragment's poses with the learned potential PET-MAD (71 atoms): 344 s on 16 vCPUs (AMD EPYC).", "a search for a step's saddles with the learned potential PET-MAD (71 atoms): 361 s on 16 vCPUs (AMD EPYC).", "rev-vdW-DF2 search for a saddle and its ends in our DFT code, with the learned potential PET-MAD choosing the steps (71 atoms): 500 s on 16 vCPUs (AMD EPYC).", "rev-vdW-DF2 relaxation of a slab in our DFT code (64 atoms): 22 s on 16 vCPUs (AMD EPYC).", "rev-vdW-DF2 single point on a slab in our DFT code, with a search for lower electronic states, 3 runs (64 to 71 atoms): 40 to 566 s each on 16 vCPUs (Intel Xeon).", "r²SCAN+rVV10 single point on a slab in our DFT code, with a search for lower electronic states, 2 runs (64 to 71 atoms): 60 to 226 s each on 16 vCPUs (AMD EPYC, Intel Xeon).", "optB88-vdW single point on a slab in our DFT code, with a search for lower electronic states, 2 runs (64 to 71 atoms): 61 to 107 s each on 16 vCPUs (Intel Xeon).", "RPBE single point on a slab in our DFT code, with a search for lower electronic states, 2 runs (64 to 71 atoms): 16 to 22 s each on 16 vCPUs (AMD EPYC, Intel Xeon).", "searches for saddles and their ends with a learned potential, and not DFT (71 atoms): 18 s on one shared H100.", "rev-vdW-DF2 force constants of an adsorbate by finite differences in our DFT code, 2 runs (71 atoms): 237 to 377 s each on 16 vCPUs (AMD EPYC)."]}